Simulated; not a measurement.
{"formula": "HgBeTe2", "space_group": "I-42d", "property": "self-trapping of a carrier as a small polaron", "of": {"carrier": "electron"}, "method": {"name": "r²SCAN+rVV10 supercell at one k-point, searched from several distortions in PBEsol, with the carrier's self-interaction avoided by taking its energy from an orbital of the distorted, neutral cell and its forces from a run with a twentieth of it", "program": "VASP 6.6.1, with our DFT code for the permittivities", "known_error": "In 34 cases in oxides and halides, of which only three were free holes, it agreed with measurement on whether a carrier traps itself."}, "notes": ["A starting distortion around a single atom was calculated for Hg, and for no other element.", "The values leave out spin–orbit coupling.", "The remaining notes are on the crystal's structure and ground state.", "The gap in r²SCAN+rVV10 is typically 20 to 30% too narrow, by our tests.", "With spin–orbit coupling a gap in r²SCAN+rVV10 is usually too narrow, so it needn't be nearer the real one than the gap without."], "values": {"trapping_energy_eV": 0.0}, "structure": {"cell": {"a": 6.127, "c": 11.804}, "sites": [["Hg", "4a", 0, 0, 0], ["Be", "4b", 0, 0, 0.5], ["Te", "8d", 0.3021, 0.25, 0.125]], "relaxed_in": "r²SCAN+rVV10", "starting_structure": "a calculated one from the Alexandria database"}, "ground_state": {"method": "r²SCAN+rVV10", "program": "our DFT code", "energy_above_hull_meV_per_atom": 13, "magnetic_order": "none"}, "notes_on_the_results": {"notes": ["The supercell has 48 atoms, and its images lie 11.3 Å apart. In that cell, at one mean-value k-point, away from Γ, VASP relaxed two starting distortions with PBEsol, in which none bound the electron, and then the likeliest of them with r²SCAN+rVV10. In r²SCAN+rVV10, at that k-point, the undistorted cell's lowest empty orbital is 47% on Te, 45% on Hg and 8% on Be, counting only what lies within spheres about the atoms, which would miss much of it if it is s-like.", "No self-trapped electron was found. From the likeliest starting structure it spread too far to count as localised in both functionals, even when the forces that it exerts on the atoms were artificially increased. So the trapping energy is given as 0. A large polaron, wider than the cell, isn't ruled out."]}, "run_times": {"this_property": ["Our DFT code, r²SCAN single point, 2 runs (8 atoms): 9 s (75 k-points) and 15 s (200 k-points) on 4 vCPUs (AMD EPYC).", "Our DFT code, r²SCAN single point with band energies, 2 runs (8 atoms, 75 k-points): 14 s (bands at 50 k-points) and 14 s (bands at 19 k-points) on 4 vCPUs (AMD EPYC).", "Our DFT code, r²SCAN DFPT Γ-point phonons, permittivity and Born charges with their ground state (8 atoms, 5×5×5 k-mesh, 7×7×7 k-mesh for the density and further k-points of its own for the field's response): 84 s on 16 vCPUs (AMD EPYC)."]}}